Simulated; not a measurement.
{"formula": "EuBrCl", "space_group": "Pnma", "property": "relaxed structure and formation energy", "method": {"name": "r²SCAN+rVV10", "program": "dft"}, "notes": ["A learned potential took the relaxation's first steps, and DFT finished it. No distortion of lower symmetry was looked for, except any that an order of spins or orbitals brings, so the crystal may be unstable against one.", "The hull is built from a list of measured and predicted phases of these elements, in the same method. Most of those were relaxed by a learned potential and then loosely by DFT, which in a few left the potential's cell as it was.", "Our list of phases has no other structure of this formula, so none was compared.", "The relaxed crystal is itself among the listed phases, one from the Materials Project.", "r²SCAN can make the volume of a compound of divalent Eu 5% too small.", "r²SCAN+rVV10 can choose the wrong magnetic order, or give one to a crystal that really has none."], "values": {"formation_energy_eV_per_atom": -2.621, "energy_above_hull_meV_per_atom": 0, "cohesive_energy_eV_per_atom": 4.35, "band_gap_eV": 1.15, "gap_is_direct": false, "least_direct_gap_eV": 1.16, "density_g_per_cm3": 5.65, "volume_Å3_per_atom": 26.2, "magnetic_order": "ferromagnetic", "kind_of_order_is_decided_in_this_method": true, "net_moment_μB_per_formula_unit": 7.0, "dimensions_of_bonding": 3, "is_polar": false, "nearest_neighbours_Å": {"Eu–Cl": 2.92, "Eu–Br": 3.23}, "neighbours": {"Eu": "4 Cl (2 at 2.92, 1 at 2.94 and 1 at 2.97 Å) and 5 Br (2 at 3.23, 1 at 3.24 and 2 at 3.32 Å)", "Br": "5 Eu (2 at 3.23, 1 at 3.24 and 2 at 3.32 Å)", "Cl": "4 Eu (2 at 2.92, 1 at 2.94 and 1 at 2.97 Å)"}, "lowest_mixture_of_other_formulas": [{"formula": "Eu5Br8Cl2", "space_group": "P4/n", "share_of_atoms": 0.625, "formation_energy_eV_per_atom": -2.445, "structure_is_by_analogy": true}, {"formula": "EuCl2", "space_group": "Pnma", "share_of_atoms": 0.375, "formation_energy_eV_per_atom": -2.838, "structure_is_from": "the Materials Project"}], "energy_above_that_mixture_meV_per_atom": -29}, "structure": {"cell": {"a": 7.756, "b": 4.491, "c": 9.027}, "sites": [["Eu", "4c", 0.2328, 0.25, 0.126], ["Br", "4c", 0.4723, 0.25, 0.8319], ["Cl", "4c", 0.356, 0.25, 0.4338]], "relaxed_in": "r²SCAN+rVV10", "before_relaxation": {"source": "a calculated one from the Materials Project", "space_group": "Pnma", "cell": {"a": 7.834, "b": 4.535, "c": 9.085}, "sites": [["Eu", "4c", 0.2319, 0.25, 0.1253], ["Br", "4c", 0.4725, 0.25, 0.8318], ["Cl", "4c", 0.3558, 0.25, 0.434]]}}, "notes_on_the_results": {"notes": ["Through its 5 Br and 4 Cl, Eu shares faces with 4 Eu, edges with 8 Eu, and corners with 4 Eu.", "The formation energy is relative to distorted bcc Eu (antiferromagnetic in r²SCAN+rVV10), solid Br₂ and Cl₂ molecules.", "The band gap is indirect, from the zone-boundary point k = (0.5, 0, 0) to Γ. Both edges of the gap belong to the majority spin. The least direct gap within one spin lies at Γ. r²SCAN puts europium's filled 4f states too high, so the real gap may be much wider than r²SCAN's. Here k is in the reciprocal axes of the conventional cell."], "on_the_method": {"known_error": "On compounds with a large volume per atom in our tests, it missed measured formation enthalpies by 0.06 eV per atom and volumes by 1.7% on average. Its competing phases and elements may have used any of our builds. Put on one zero, their energies agreed within 0.13 meV per atom in nine of ten, but about one magnetic run in fifty ended in another state."}}, "run_times": {"relaxation_and_ground_state": ["r²SCAN+rVV10 single point, 8 runs (12 atoms, spin-polarised): from 10 s (24 k-points, light settings) to 37 s (32 k-points, light settings) on 4 vCPUs (Intel Xeon), summing to 2.9 min.", "r²SCAN+rVV10 single point, 13 runs (spin-polarised): from 7 s (24 atoms, 12 k-points, light settings) to 57 s (48 atoms, 40 k-points) on 16 vCPUs, summing to 5.2 min.", "r²SCAN+rVV10 relaxation (12 atoms, 45 k-points, spin-polarised, 5 steps): 12 s on 16 vCPUs (AMD EPYC).", "r²SCAN+rVV10 single point with band energies, 2 runs (12 atoms, 160 k-points, spin-polarised): 19 s (bands at 8 k-points) and 22 s (bands at 67 k-points) on 16 vCPUs (Intel Xeon).", "Together these used 1.8 vCPU-hours."]}}